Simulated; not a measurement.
{"formula": "Cr2Al", "space_group": "I4/mmm", "property": "Bader charges", "method": {"name": "r²SCAN, with Bader's analysis of the density", "program": "our DFT code", "known_error": "In our tests on over 100 crystals, our DFT code's and VASP's mean charges of an element differed by 0.01 e in the median, and by about 0.3 e at most, in perchlorates, where our DFT code's match a calculation with all the electrons."}, "notes": ["A Bader charge is not an oxidation state: in a salt it's usually smaller, and in an alloy it also counts how the atoms share the space.", "Our own script averages the atoms' charges, and gives any maximum of the density on a bond between two like atoms of a non-metal or metalloid to those atoms.", "Electrons between the atoms, as in an electride, count as an atom's unless the density has a maximum there.", "The remaining notes are on the crystal's structure and ground state.", "r²SCAN puts the magnetic metals Cr, Fe and Co too low in energy beside many of their compounds, so one that has been made can seem unstable, most of all where that element is among its competing phases.", "r²SCAN can give a metal moments that are too large, or that the real one lacks, and can choose the wrong order."], "values": {"mean_charges_e": {"Cr": -0.22, "Al": 0.44}, "mean_basin_volumes_Å3": {"Cr": 14.1, "Al": 11.9}}, "structure": {"cell": {"a": 3.01, "c": 8.852}, "sites": [["Cr", "4e", 0, 0, 0.3253], ["Al", "2a", 0, 0, 0]], "relaxed_in": "r²SCAN", "starting_structure": "a calculated one from the Materials Project"}, "ground_state": {"method": "r²SCAN", "program": "our DFT code", "energy_above_hull_meV_per_atom": 15, "magnetic_order": "antiferromagnetic"}, "run_times": {"this_property": ["Our DFT code, r²SCAN single point with Bader charges (6 atoms, 1,024 k-points, spin-polarised): 24 s on 4 vCPUs (Intel Xeon)."]}}